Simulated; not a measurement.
{"material": "amorphous SiO₂ on InAlAs₂", "family": "amorphous insulators on silicon, germanium and other cubic channels", "design": {"channel": "InAlAs2", "host": "Si", "guest": null, "share": 0.1, "nitrogen": 0}, "what": "one periodic stack of amorphous SiO₂ and InAlAs₂(001), with two interfaces", "formula": "Al24In24As40O118Si53", "method": "A stack is periodic, with two abrupt interfaces on InAlAs₂(001), and has no native oxide, interlayer, hydrogen or fixed charge. Both of the channel's faces end in Al and In. The insulator has just enough extra anions to take the electrons of the faces' cut bonds. The channel is an unstrained, ordered cell of eight atoms, and not a random alloy. The insulator was melted and quenched between the faces by the learned potential PET-MAD, with every mass set to 25 u, under restraints that keep the channel whole, its back bonds free of anions, the anions apart and the film unpolarised. Then r²SCAN relaxed it for up to about eight steps at one k-point, with the channel's inner planes held, and lined up the two sides by the potentials at their atoms. The insulator's edges are medians over 6 cells of the glass alone, which PET-MAD quenched and r²SCAN relaxed. They are from PBE0 with 1/ε∞ of exact exchange, in one snapshot of PET-MAD's zero-point and 300 K vibrations. The channel's edges are HSE06's at r²SCAN's lattice, with the valence edge raised as spin–orbit coupling raises r²SCAN's. The code is our DFT code, but for the channel's lattice and spin–orbit shift and the glass's ε∞, which are VASP's.", "check_against_measurements": {"summary": "This method failed its check, against internal photoemission from one group on 12 channels and photoemission from seven groups on silicon. Between channels, a change in the insulator's conduction edge over the channel's valence edge was 0.68 eV off (root mean square), where 0.5 was allowed and predicting no change gives 0.70. A change of insulator was 0.69 eV off for electrons, against 0.64, and 0.87 for holes, against 0.92. Without silica, both were about twice as far off as predicting no change. Against internal photoemission, the conduction edges of insulators other than silica lay 0.5 eV too low on silicon, on average, and 0.5 eV too high on germanium. Barriers for holes were 0.7 eV too high on average, and Al₂O₃'s and HfO₂'s on silicon 0.9 to 2.3 eV too high. Nine of the alloy channels weren't compared, SiGe among them. The channel's gap, which the barrier for electrons subtracts, is unchecked, as are the density, the permittivity and the bonds.", "properties": {}}, "caveats": ["The potential feels no long-range field, and it sets where the ions near the interface end up, and so the interface's dipole. Melting eight pairs again in r²SCAN moved their mean barriers by up to 0.7 eV, and the standard errors leave that out.", "A stack has a gap if r²SCAN gives it over 0.3 eV at its one k-point. The others are averaged in, and the mean is unsound if they are the majority.", "By our own rule, a cell is partly crystallised if its cations' strongest Bragg peak is over half a perfect crystal's. Glassy ones have 0.15 to 0.4 of it, and some lie between.", "The hybrid's gaps of these glasses can miss those of real films by about 2 eV either way. Silica's is 9.9 eV against a measured 8.9 (Afanas'ev and Stesmans, 2000)."], "this_stack": {"electron_barrier_ev": 3.316, "hole_barrier_ev": 5.152, "r2scan_gap_at_one_k_point_ev": 1.552}, "mean_of_all_stacks": {"electron_barrier_ev": 3.453, "hole_barrier_ev": 5.015, "percent_with_a_gap": 90.0}, "partly_crystallised": false, "strongest_bragg_peak_of_the_cations": 0.184, "mean_atom_of_the_channel_faces": {"bonds_to_insulator_anions": 2.0, "bonds_to_insulator_cations": 0.0, "bonds_along_the_face": 0.0, "share_with_under_four_bonds": 0.375}, "largest_force_left_ev_angstrom": 0.094, "quench_ps": 13.8, "structure_from_learned_potential": {"lattice_angstrom": [[11.771, 0.0, 0.0], [0.0, 11.771, 0.0], [0.0, 0.0, 34.383]], "sites_fractional": [["Al", 0.0079, 0.0513, 0.4551], ["In", 0.2279, 0.2166, 0.4198], ["Al", 0.0307, 0.5641, 0.4501], ["In", 0.2315, 0.7254, 0.4123], ["Al", 0.5099, 0.0185, 0.4538], ["In", 0.7295, 0.2324, 0.4204], ["Al", 0.4968, 0.5395, 0.4253], ["In", 0.7352, 0.7376, 0.4007], ["As", 0.1016, 0.3723, 0.388], ["As", 0.4043, 0.1137, 0.3901], ["As", 0.097, 0.879, 0.388], ["As", 0.3858, 0.6239, 0.3741], ["As", 0.5975, 0.3816, 0.3877], ["As", 0.8901, 0.1086, 0.3892], ["As", 0.6032, 0.8941, 0.3789], ["As", 0.9014, 0.6066, 0.3856], ["Al", 0.9963, 0.2443, 0.3441], ["In", 0.2501, 0.9935, 0.3453], ["Al", 0.0003, 0.7479, 0.3424], ["In", 0.2371, 0.4819, 0.3409], ["Al", 0.4944, 0.2489, 0.3435], ["In", 0.7563, 0.0028, 0.3406], ["Al", 0.5047, 0.7579, 0.3383], ["In", 0.7481, 0.4915, 0.3433], ["As", 0.1142, 0.125, 0.2996], ["As", 0.3858, 0.375, 0.2996], ["As", 0.1142, 0.625, 0.2996], ["As", 0.3858, 0.875, 0.2996], ["As", 0.6142, 0.125, 0.2996], ["As", 0.8858, 0.375, 0.2996], ["As", 0.6142, 0.625, 0.2996], ["As", 0.8858, 0.875, 0.2996], ["Al", 0.0, 0.0, 0.2568], ["In", 0.25, 0.25, 0.2568], ["Al", 0.0, 0.5, 0.2568], ["In", 0.25, 0.75, 0.2568], ["Al", 0.5, 0.0, 0.2568], ["In", 0.75, 0.25, 0.2568], ["Al", 0.5, 0.5, 0.2568], ["In", 0.75, 0.75, 0.2568], ["As", 0.1142, 0.375, 0.214], ["As", 0.3858, 0.125, 0.214], ["As", 0.1142, 0.875, 0.214], ["As", 0.3858, 0.625, 0.214], ["As", 0.6142, 0.375, 0.214], ["As", 0.8858, 0.125, 0.214], ["As", 0.6142, 0.875, 0.214], ["As", 0.8858, 0.625, 0.214], ["Al", 0.0, 0.25, 0.1712], ["In", 0.25, 0.0, 0.1712], ["Al", 0.0, 0.75, 0.1712], ["In", 0.25, 0.5, 0.1712], ["Al", 0.5, 0.25, 0.1712], ["In", 0.75, 0.0, 0.1712], ["Al", 0.5, 0.75, 0.1712], ["In", 0.75, 0.5, 0.1712], ["As", 0.1142, 0.125, 0.1284], ["As", 0.3858, 0.375, 0.1284], ["As", 0.1142, 0.625, 0.1284], ["As", 0.3858, 0.875, 0.1284], ["As", 0.6142, 0.125, 0.1284], ["As", 0.8858, 0.375, 0.1284], ["As", 0.6142, 0.625, 0.1284], ["As", 0.8858, 0.875, 0.1284], ["Al", 0.0056, 0.9954, 0.0871], ["In", 0.2472, 0.2538, 0.0896], ["Al", 0.0046, 0.4983, 0.0875], ["In", 0.2558, 0.746, 0.081], ["Al", 0.5057, 0.9904, 0.0867], ["In", 0.7481, 0.2482, 0.0853], ["Al", 0.5014, 0.5032, 0.0857], ["In", 0.7546, 0.7422, 0.0844], ["As", 0.1031, 0.3614, 0.0488], ["As", 0.3854, 0.1209, 0.0498], ["As", 0.095, 0.863, 0.0419], ["As", 0.4152, 0.633, 0.0416], ["As", 0.606, 0.3685, 0.0393], ["As", 0.889, 0.1196, 0.0446], ["As", 0.6115, 0.8619, 0.0407], ["As", 0.9027, 0.6254, 0.0407], ["Al", 0.982, 0.2032, 0.9885], ["In", 0.2122, 0.0273, 0.0179], ["Al", 0.0441, 0.6488, 0.9816], ["In", 0.2533, 0.499, 0.0243], ["Al", 0.452, 0.2593, 0.0032], ["In", 0.7734, 0.9687, 0.0062], ["Al", 0.563, 0.784, 0.9742], ["In", 0.7958, 0.4558, 0.0118], ["Si", 0.9416, 0.8596, 0.7442], ["Si", 0.1982, 0.5118, 0.8006], ["O", 0.8632, 0.4879, 0.6463], ["Si", 0.8129, 0.0999, 0.5757], ["Si", 0.3217, 0.7088, 0.7564], ["Si", 0.2377, 0.2925, 0.5234], ["O", 0.8528, 0.9263, 0.7175], ["Si", 0.9603, 0.8649, 0.9355], ["O", 0.0112, 0.9532, 0.7692], ["Si", 0.6576, 0.3966, 0.5531], ["Si", 0.6069, 0.3516, 0.8075], ["Si", 0.8796, 0.4565, 0.6007], ["O", 0.2746, 0.6164, 0.786], ["O", 0.2209, 0.4014, 0.4954], ["O", 0.1316, 0.3582, 0.945], ["O", 0.0718, 0.133, 0.8108], ["O", 0.9754, 0.6342, 0.8829], ["O", 0.1859, 0.5841, 0.4528], ["Si", 0.2734, 0.2773, 0.7096], ["O", 0.6956, 0.2671, 0.7866], ["O", 0.212, 0.1605, 0.6951], ["O", 0.934, 0.3511, 0.9849], ["Si", 0.1922, 0.8663, 0.5446], ["Si", 0.0009, 0.4089, 0.9467], ["Si", 0.2233, 0.2646, 0.9605], ["O", 0.3123, 0.8006, 0.5494], ["Si", 0.3421, 0.2918, 0.7994], ["O", 0.5361, 0.7003, 0.8206], ["O", 0.8972, 0.7562, 0.5287], ["Si", 0.3836, 0.6991, 0.5302], ["O", 0.036, 0.9327, 0.9038], ["O", 0.744, 0.1728, 0.6083], ["Si", 0.1268, 0.712, 0.6971], ["O", 0.1869, 0.3822, 0.7045], ["O", 0.8285, 0.9684, 0.5868], ["O", 0.0305, 0.7639, 0.9521], ["Si", 0.4515, 0.1974, 0.6568], ["Si", 0.6208, 0.5786, 0.9224], ["Si", 0.5786, 0.9624, 0.7463], ["O", 0.4942, 0.6715, 0.5569], ["O", 0.9304, 0.3644, 0.909], ["O", 0.0013, 0.4333, 0.4673], ["O", 0.7622, 0.4062, 0.5828], ["O", 0.2121, 0.9933, 0.5267], ["O", 0.281, 0.4087, 0.8107], ["O", 0.8677, 0.1282, 0.7775], ["Si", 0.9949, 0.2736, 0.5607], ["O", 0.6574, 0.0699, 0.756], ["O", 0.4275, 0.7358, 0.4867], ["Si", 0.3928, 0.8988, 0.9149], ["Si", 0.2012, 0.0924, 0.82], ["Si", 0.0841, 0.4623, 0.72], ["O", 0.4556, 0.691, 0.7486], ["O", 0.4271, 0.8278, 0.8753], ["O", 0.8442, 0.5565, 0.7803], ["Si", 0.2704, 0.0438, 0.6795], ["O", 0.6393, 0.3698, 0.853], ["O", 0.5738, 0.8872, 0.4606], ["O", 0.1058, 0.4809, 0.7667], ["Si", 0.8598, 0.2448, 0.9118], ["Si", 0.8627, 0.6918, 0.5686], ["Si", 0.7208, 0.1922, 0.6547], ["O", 0.4374, 0.03, 0.9095], ["O", 0.9625, 0.4034, 0.7103], ["Si", 0.2561, 0.0523, 0.4872], ["Si", 0.7219, 0.8781, 0.9094], ["O", 0.6472, 0.7266, 0.5056], ["O", 0.3139, 0.2643, 0.7543], ["O", 0.1369, 0.1706, 0.9827], ["O", 0.4479, 0.0002, 0.7492], ["O", 0.6665, 0.3033, 0.5185], ["O", 0.9888, 0.9362, 0.6407], ["O", 0.9228, 0.3246, 0.5253], ["Si", 0.5327, 0.7458, 0.8646], ["Si", 0.8138, 0.0629, 0.8588], ["Si", 0.3198, 0.9539, 0.7553], ["O", 0.547, 0.3603, 0.5784], ["O", 0.5039, 0.2471, 0.8953], ["O", 0.2984, 0.1989, 0.9276], ["Si", 0.2802, 0.5186, 0.4818], ["O", 0.9098, 0.7644, 0.6044], ["Si", 0.6143, 0.3303, 0.8974], ["Si", 0.7237, 0.5343, 0.7576], ["Si", 0.075, 0.6634, 0.8513], ["O", 0.8728, 0.1812, 0.8704], ["O", 0.6671, 0.6589, 0.7546], ["O", 0.3482, 0.3101, 0.5496], ["O", 0.3971, 0.4951, 0.4589], ["O", 0.6707, 0.8738, 0.9522], ["O", 0.0344, 0.7846, 0.7215], ["O", 0.0121, 0.6877, 0.8103], ["O", 0.5339, 0.6325, 0.891], ["Si", 0.8791, 0.6773, 0.7995], ["O", 0.1463, 0.7739, 0.8645], ["O", 0.9626, 0.9254, 0.4778], ["Si", 0.4586, 0.2576, 0.5707], ["O", 0.402, 0.0738, 0.6693], ["O", 0.6458, 0.8195, 0.8765], ["Si", 0.8441, 0.6703, 0.8841], ["O", 0.8459, 0.7999, 0.9077], ["O", 0.3764, 0.005, 0.4742], ["O", 0.3854, 0.2935, 0.6821], ["O", 0.754, 0.5942, 0.9073], ["O", 0.2519, 0.7063, 0.7163], ["O", 0.6297, 0.4666, 0.7832], ["O", 0.7708, 0.8681, 0.6509], ["Si", 0.6325, 0.1699, 0.5167], ["O", 0.637, 0.5169, 0.5317], ["O", 0.1303, 0.8719, 0.5858], ["O", 0.9904, 0.5401, 0.9533], ["O", 0.5843, 0.66, 0.4379], ["O", 0.3024, 0.5912, 0.5213], ["Si", 0.9672, 0.0527, 0.7976], ["O", 0.8939, 0.9396, 0.9655], ["O", 0.7382, 0.1008, 0.5356], ["O", 0.8112, 0.3287, 0.4585], ["O", 0.724, 0.2693, 0.9169], ["O", 0.6227, 0.9218, 0.7038], ["O", 0.5962, 0.8586, 0.7759], ["O", 0.9784, 0.3605, 0.5969], ["O", 0.1612, 0.0503, 0.4518], ["O", 0.7522, 0.4787, 0.7157], ["O", 0.4781, 0.3051, 0.8044], ["O", 0.5167, 0.1599, 0.543], ["O", 0.2045, 0.9915, 0.6427], ["O", 0.497, 0.1764, 0.9653], ["O", 0.3115, 0.8326, 0.7765], ["O", 0.1392, 0.772, 0.6548], ["O", 0.1732, 0.6324, 0.0008], ["O", 0.9857, 0.6984, 0.4633], ["Si", 0.4341, 0.1613, 0.924], ["O", 0.9148, 0.5655, 0.5741], ["O", 0.2549, 0.8989, 0.9173], ["O", 0.8052, 0.6906, 0.8396], ["O", 0.7079, 0.0844, 0.8298], ["O", 0.9123, 0.1671, 0.9456], ["O", 0.2647, 0.9463, 0.7124], ["O", 0.0839, 0.5813, 0.6959], ["O", 0.7246, 0.6829, 0.5735], ["Si", 0.6255, 0.6489, 0.5436], ["O", 0.2875, 0.1969, 0.8287], ["O", 0.9085, 0.99, 0.8353], ["O", 0.7629, 0.0793, 0.676], ["O", 0.6051, 0.1264, 0.472], ["O", 0.2485, 0.0405, 0.7804], ["Si", 0.8741, 0.8865, 0.621], ["O", 0.4189, 0.2063, 0.6113], ["O", 0.3206, 0.3244, 0.9883], ["Si", 0.9866, 0.7985, 0.4953], ["O", 0.2655, 0.1915, 0.4919], ["Si", 0.7328, 0.137, 0.7869], ["O", 0.6072, 0.6448, 0.963], ["Si", 0.9328, 0.3181, 0.4781], ["Si", 0.8433, 0.4172, 0.6868], ["Si", 0.1575, 0.8995, 0.8841], ["O", 0.5942, 0.4435, 0.9245], ["Si", 0.1168, 0.8908, 0.632], ["O", 0.5864, 0.2102, 0.6621], ["Si", 0.5573, 0.7576, 0.472], ["O", 0.1471, 0.55, 0.8427], ["O", 0.7636, 0.0017, 0.897], ["Si", 0.5639, 0.7254, 0.7751], ["O", 0.115, 0.7977, 0.5138], ["O", 0.9943, 0.1952, 0.4686], ["Si", 0.7496, 0.9483, 0.6881], ["O", 0.9407, 0.1504, 0.5707], ["O", 0.1286, 0.2623, 0.5494], ["O", 0.7914, 0.2964, 0.6729], ["O", 0.8592, 0.7822, 0.7708], ["O", 0.1946, 0.9967, 0.8535], ["O", 0.4419, 0.8383, 0.953]]}, "structure_after_r2scan": {"lattice_angstrom": [[11.771, 0.0, 0.0], [0.0, 11.771, 0.0], [0.0, 0.0, 34.383]], "sites_fractional": [["Al", 0.9871, 0.083, 0.4561], ["In", 0.2228, 0.2267, 0.4155], ["Al", 0.0122, 0.5944, 0.4499], ["In", 0.2315, 0.7419, 0.4117], ["Al", 0.4846, 0.0486, 0.4549], ["In", 0.7236, 0.2511, 0.4186], ["Al", 0.4819, 0.5568, 0.4272], ["In", 0.7392, 0.7473, 0.4038], ["As", 0.0945, 0.3786, 0.3877], ["As", 0.3988, 0.1209, 0.3895], ["As", 0.0922, 0.8878, 0.3876], ["As", 0.3782, 0.6315, 0.3733], ["As", 0.5862, 0.3939, 0.3878], ["As", 0.8829, 0.1224, 0.3898], ["As", 0.6036, 0.8931, 0.3782], ["As", 0.9001, 0.6155, 0.3848], ["Al", 0.9969, 0.2475, 0.3435], ["In", 0.2482, 0.9934, 0.3447], ["Al", 0.0029, 0.7524, 0.3416], ["In", 0.236, 0.4827, 0.3411], ["Al", 0.4955, 0.2524, 0.3431], ["In", 0.7571, 0.0034, 0.3411], ["Al", 0.5066, 0.757, 0.338], ["In", 0.747, 0.4939, 0.3438], ["As", 0.1142, 0.125, 0.2996], ["As", 0.3858, 0.375, 0.2996], ["As", 0.1142, 0.625, 0.2996], ["As", 0.3858, 0.875, 0.2996], ["As", 0.6142, 0.125, 0.2996], ["As", 0.8858, 0.375, 0.2996], ["As", 0.6142, 0.625, 0.2996], ["As", 0.8858, 0.875, 0.2996], ["Al", 0.0, 0.0, 0.2568], ["In", 0.25, 0.25, 0.2568], ["Al", 0.0, 0.5, 0.2568], ["In", 0.25, 0.75, 0.2568], ["Al", 0.5, 0.0, 0.2568], ["In", 0.75, 0.25, 0.2568], ["Al", 0.5, 0.5, 0.2568], ["In", 0.75, 0.75, 0.2568], ["As", 0.1142, 0.375, 0.214], ["As", 0.3858, 0.125, 0.214], ["As", 0.1142, 0.875, 0.214], ["As", 0.3858, 0.625, 0.214], ["As", 0.6142, 0.375, 0.214], ["As", 0.8858, 0.125, 0.214], ["As", 0.6142, 0.875, 0.214], ["As", 0.8858, 0.625, 0.214], ["Al", 0.0, 0.25, 0.1712], ["In", 0.25, 0.0, 0.1712], ["Al", 0.0, 0.75, 0.1712], ["In", 0.25, 0.5, 0.1712], ["Al", 0.5, 0.25, 0.1712], ["In", 0.75, 0.0, 0.1712], ["Al", 0.5, 0.75, 0.1712], ["In", 0.75, 0.5, 0.1712], ["As", 0.1142, 0.125, 0.1284], ["As", 0.3858, 0.375, 0.1284], ["As", 0.1142, 0.625, 0.1284], ["As", 0.3858, 0.875, 0.1284], ["As", 0.6142, 0.125, 0.1284], ["As", 0.8858, 0.375, 0.1284], ["As", 0.6142, 0.625, 0.1284], ["As", 0.8858, 0.875, 0.1284], ["Al", 0.0049, 0.9962, 0.0864], ["In", 0.2434, 0.2573, 0.0893], ["Al", 0.003, 0.4998, 0.087], ["In", 0.2554, 0.7475, 0.0816], ["Al", 0.5018, 0.994, 0.0865], ["In", 0.7457, 0.2511, 0.0856], ["Al", 0.4983, 0.5057, 0.085], ["In", 0.7523, 0.7448, 0.0841], ["As", 0.1021, 0.365, 0.0475], ["As", 0.3792, 0.1224, 0.0489], ["As", 0.0946, 0.8614, 0.0413], ["As", 0.4126, 0.6377, 0.0406], ["As", 0.6022, 0.3684, 0.0389], ["As", 0.8893, 0.126, 0.0448], ["As", 0.604, 0.8637, 0.0407], ["As", 0.9022, 0.6308, 0.0401], ["Al", 0.975, 0.209, 0.9872], ["In", 0.2088, 0.0269, 0.0153], ["Al", 0.0405, 0.6554, 0.9793], ["In", 0.2504, 0.5049, 0.0218], ["Al", 0.4452, 0.2614, 0.0028], ["In", 0.763, 0.9802, 0.0081], ["Al", 0.5493, 0.7979, 0.9734], ["In", 0.7906, 0.4615, 0.0123], ["Si", 0.9219, 0.8794, 0.7425], ["Si", 0.1818, 0.5334, 0.7979], ["O", 0.838, 0.5194, 0.6458], ["Si", 0.7883, 0.1294, 0.5744], ["Si", 0.3038, 0.7306, 0.7535], ["Si", 0.2122, 0.3213, 0.5244], ["O", 0.8325, 0.9416, 0.715], ["Si", 0.947, 0.8748, 0.9359], ["O", 0.992, 0.9752, 0.7663], ["Si", 0.6332, 0.4313, 0.5516], ["Si", 0.589, 0.3729, 0.8073], ["Si", 0.8527, 0.4874, 0.6], ["O", 0.2636, 0.6324, 0.7821], ["O", 0.1972, 0.431, 0.4971], ["O", 0.1266, 0.3659, 0.9441], ["O", 0.0527, 0.1524, 0.8093], ["O", 0.9618, 0.6518, 0.8813], ["O", 0.1678, 0.6095, 0.4528], ["Si", 0.254, 0.2995, 0.7089], ["O", 0.6777, 0.2883, 0.7866], ["O", 0.1916, 0.1839, 0.6942], ["O", 0.9313, 0.3578, 0.9844], ["Si", 0.1687, 0.8939, 0.5434], ["Si", 0.9958, 0.4162, 0.946], ["Si", 0.2161, 0.2706, 0.9598], ["O", 0.2906, 0.8319, 0.5477], ["Si", 0.3236, 0.3118, 0.7983], ["O", 0.5193, 0.7203, 0.8184], ["O", 0.8744, 0.785, 0.5275], ["Si", 0.3615, 0.7298, 0.5285], ["O", 0.0204, 0.9459, 0.9043], ["O", 0.7188, 0.1945, 0.6088], ["Si", 0.1075, 0.7346, 0.695], ["O", 0.1675, 0.4043, 0.704], ["O", 0.8112, 0.9976, 0.5838], ["O", 0.0183, 0.7728, 0.9512], ["Si", 0.4336, 0.2219, 0.6567], ["Si", 0.6078, 0.5912, 0.9207], ["Si", 0.5585, 0.9854, 0.745], ["O", 0.4721, 0.7042, 0.5555], ["O", 0.9245, 0.3719, 0.9085], ["O", 0.9834, 0.4611, 0.4651], ["O", 0.7349, 0.4362, 0.5828], ["O", 0.1839, 0.0229, 0.5272], ["O", 0.2593, 0.4272, 0.8088], ["O", 0.8473, 0.1472, 0.7765], ["Si", 0.9683, 0.3075, 0.5598], ["O", 0.6332, 0.0941, 0.7563], ["O", 0.4045, 0.7642, 0.4846], ["Si", 0.3793, 0.9109, 0.914], ["Si", 0.1819, 0.1126, 0.8193], ["Si", 0.0647, 0.4861, 0.718], ["O", 0.4384, 0.7196, 0.7457], ["O", 0.4112, 0.8365, 0.8751], ["O", 0.8263, 0.5789, 0.779], ["Si", 0.2496, 0.0678, 0.678], ["O", 0.6233, 0.3877, 0.8527], ["O", 0.5455, 0.915, 0.457], ["O", 0.086, 0.5067, 0.7647], ["Si", 0.8497, 0.2555, 0.9113], ["Si", 0.8386, 0.7226, 0.5673], ["Si", 0.7014, 0.2165, 0.6551], ["O", 0.4288, 0.0397, 0.9075], ["O", 0.9423, 0.429, 0.7085], ["Si", 0.2324, 0.0823, 0.4883], ["Si", 0.7068, 0.8913, 0.9088], ["O", 0.6238, 0.7644, 0.5045], ["O", 0.2963, 0.2835, 0.7532], ["O", 0.1292, 0.176, 0.9811], ["O", 0.4267, 0.0182, 0.7478], ["O", 0.644, 0.3363, 0.5177], ["O", 0.967, 0.9639, 0.6397], ["O", 0.8995, 0.3643, 0.5247], ["Si", 0.5184, 0.7582, 0.8633], ["Si", 0.7983, 0.0765, 0.8577], ["Si", 0.2979, 0.9742, 0.7538], ["O", 0.5198, 0.3992, 0.576], ["O", 0.495, 0.2582, 0.8948], ["O", 0.291, 0.2063, 0.9266], ["Si", 0.2602, 0.544, 0.4822], ["O", 0.888, 0.7933, 0.6033], ["Si", 0.603, 0.3442, 0.8969], ["Si", 0.7049, 0.5561, 0.7571], ["Si", 0.0598, 0.6849, 0.8496], ["O", 0.8603, 0.1928, 0.8696], ["O", 0.6485, 0.6803, 0.7532], ["O", 0.3183, 0.3405, 0.5526], ["O", 0.3784, 0.5171, 0.4604], ["O", 0.6552, 0.8884, 0.9514], ["O", 0.0154, 0.8025, 0.721], ["O", 0.9951, 0.7105, 0.809], ["O", 0.5233, 0.6414, 0.8877], ["Si", 0.8619, 0.699, 0.7986], ["O", 0.1321, 0.7943, 0.8629], ["O", 0.9417, 0.9557, 0.4779], ["Si", 0.4348, 0.2925, 0.5703], ["O", 0.3811, 0.0983, 0.668], ["O", 0.6306, 0.8319, 0.8761], ["Si", 0.8299, 0.6851, 0.8832], ["O", 0.8309, 0.8126, 0.9077], ["O", 0.3531, 0.034, 0.4765], ["O", 0.3663, 0.3174, 0.682], ["O", 0.7418, 0.6062, 0.906], ["O", 0.2336, 0.7282, 0.7136], ["O", 0.6125, 0.4887, 0.7834], ["O", 0.7464, 0.9022, 0.6475], ["Si", 0.6073, 0.2033, 0.516], ["O", 0.6188, 0.5523, 0.53], ["O", 0.1067, 0.8966, 0.5847], ["O", 0.9833, 0.5476, 0.9515], ["O", 0.5645, 0.6801, 0.4391], ["O", 0.2814, 0.6207, 0.521], ["Si", 0.9485, 0.072, 0.7958], ["O", 0.881, 0.9472, 0.9664], ["O", 0.7112, 0.1327, 0.5354], ["O", 0.7908, 0.3568, 0.4574], ["O", 0.7144, 0.2846, 0.9158], ["O", 0.6035, 0.9491, 0.7024], ["O", 0.5801, 0.8815, 0.7744], ["O", 0.9515, 0.3916, 0.5969], ["O", 0.1406, 0.0793, 0.452], ["O", 0.7315, 0.5008, 0.7152], ["O", 0.4592, 0.328, 0.804], ["O", 0.4913, 0.1965, 0.542], ["O", 0.1831, 0.0165, 0.6414], ["O", 0.4898, 0.1811, 0.9642], ["O", 0.2875, 0.8523, 0.7746], ["O", 0.1168, 0.7983, 0.6534], ["O", 0.173, 0.6351, 0.995], ["O", 0.9616, 0.728, 0.4622], ["Si", 0.4265, 0.1699, 0.923], ["O", 0.8875, 0.5953, 0.5731], ["O", 0.2412, 0.9168, 0.9162], ["O", 0.7897, 0.7091, 0.839], ["O", 0.6913, 0.1032, 0.8295], ["O", 0.8992, 0.1758, 0.945], ["O", 0.2428, 0.97, 0.7109], ["O", 0.0664, 0.6034, 0.6931], ["O", 0.7005, 0.7187, 0.5726], ["Si", 0.6033, 0.6845, 0.5419], ["O", 0.2695, 0.2164, 0.8275], ["O", 0.8915, 0.0051, 0.8329], ["O", 0.7488, 0.1077, 0.678], ["O", 0.581, 0.1547, 0.4724], ["O", 0.2291, 0.0601, 0.7798], ["Si", 0.853, 0.9166, 0.6186], ["O", 0.4071, 0.2362, 0.6114], ["O", 0.3142, 0.328, 0.9879], ["Si", 0.9645, 0.828, 0.4942], ["O", 0.2439, 0.22, 0.494], ["Si", 0.7131, 0.1577, 0.7868], ["O", 0.5921, 0.6602, 0.9605], ["Si", 0.9123, 0.3496, 0.4777], ["Si", 0.8225, 0.4439, 0.6853], ["Si", 0.142, 0.9186, 0.8836], ["O", 0.5815, 0.4562, 0.9242], ["Si", 0.0943, 0.9169, 0.6306], ["O", 0.5677, 0.2306, 0.6648], ["Si", 0.5346, 0.7856, 0.4695], ["O", 0.134, 0.5741, 0.84], ["O", 0.7497, 0.0136, 0.8956], ["Si", 0.5462, 0.7489, 0.7733], ["O", 0.0923, 0.8239, 0.513], ["O", 0.9699, 0.2238, 0.4713], ["Si", 0.7304, 0.9748, 0.6865], ["O", 0.913, 0.1848, 0.5693], ["O", 0.1017, 0.292, 0.5498], ["O", 0.772, 0.3235, 0.6711], ["O", 0.8404, 0.8048, 0.7704], ["O", 0.1746, 0.0184, 0.8533], ["O", 0.4266, 0.8523, 0.9528]]}, "definitions": "The barrier for holes is the channel's valence edge less the insulator's, and that for electrons is the insulator's conduction edge less the channel's. By our own rule, the glass's valence edge passes over one filled level for every 20 anions, which in oxides usually puts it 0.2 to 0.7 eV under the highest, and with nitrogen can put it further. Its conduction edge passes over up to as many empty levels that are spread over fewer than ten atoms.", "run_times": ["r²SCAN and HSE06 on the channel's crystal in our DFT code (8 atoms): 322 s on 16 vCPUs (Intel Xeon).", "melt, quench and vibrations of the glass with PET-MAD, 6 runs (117 atoms): 2,438 to 2,602 s each on 4 vCPUs (AMD EPYC).", "r²SCAN relaxation of the glass in our DFT code, 6 runs (117 atoms): 114 to 294 s each on 16 vCPUs (AMD EPYC, Intel Xeon).", "levels of the glass in our DFT code, once with HSE06 and twice with dielectric-dependent PBE0, 6 runs (117 atoms): 205 to 374 s each on 16 vCPUs (AMD EPYC, Intel Xeon).", "melt and quench of the insulator on the channel with PET-MAD, 10 runs (259 atoms): 1,025 to 1,640 s each on 16 vCPUs (AMD EPYC).", "r²SCAN relaxation of the stack in our DFT code, 10 runs (259 atoms): 220 to 380 s each on 16 vCPUs (AMD EPYC, Intel Xeon)."]}